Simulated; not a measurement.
{"formula": "HgCdS2", "space_group": "Pmn2_1", "property": "band gap", "method": {"name": "HSE06, without phonons or spin–orbit coupling, but for the values that name the coupling", "program": "dft", "known_error": "In our tests on 150 semiconductors to which it gave 1 to 4 eV, HSE06 missed the measured gap by 0.3 eV on average, and was up to about 1 eV too narrow in ionic ones."}, "notes": ["The change that spin–orbit coupling makes to the gap is from HSE06 made self-consistent with it."], "values": {"band_gap_eV": 1.24, "gap_type": "direct", "valence_top_at": "Γ", "conduction_bottom_at": "Γ", "least_direct_gap_eV": 1.24, "band_gap_with_spin_orbit_eV": 1.23, "least_direct_gap_with_spin_orbit_eV": 1.23}, "structure": {"cell": {"a": 4.162, "b": 7.181, "c": 6.779}, "sites": [["Hg", "2a", 0, 0.0849, 0], ["Cd", "2a", 0, 0.4175, 0.4984], ["S", "2a", 0, 0.0847, 0.6223], ["S", "2a", 0, 0.4205, 0.1244]], "relaxed_in": "r²SCAN+rVV10", "starting_structure": "a calculated one from the Alexandria database"}, "ground_state": {"method": "r²SCAN+rVV10", "program": "dft", "energy_above_hull_meV_per_atom": 25, "band_gap_eV": 0.62, "band_gap_with_spin_orbit_eV": 0.6, "magnetic_order": "none"}, "run_times": {"this_property": ["HSE06 single point, 2 runs (8 atoms): 11 s (24 k-points) and 87 s (108 k-points) on 16 vCPUs.", "HSE06+SOC single point (8 atoms, 24 k-points): 66 s on 16 vCPUs (AMD EPYC).", "Together these used 44 vCPU-minutes."]}}